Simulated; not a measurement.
{"formula": "Hf2NbCo", "space_group": "P4/mmm", "property": "relaxed structure and formation energy", "method": {"name": "r²SCAN", "program": "dft", "known_error": "On magnetic metals in our tests, it missed measured formation enthalpies by 0.08 eV per atom and volumes by 2% on average. Its competing phases and elements may have used any of our builds. Put on one zero, their energies agreed within 0.13 meV per atom in nine of ten, but about one magnetic run in fifty ended in another state."}, "notes": ["A learned potential took the relaxation's first steps, and DFT finished it. No distortion of lower symmetry was looked for, except any that an order of spins or orbitals brings, so the crystal may be unstable against one.", "The values with spin–orbit coupling rest on a further run, with no atom moved and the spins started along c. All the others leave it out.", "The hull is built from a list of measured and predicted phases of these elements, in the same method. Most of those were relaxed by a learned potential and then loosely by DFT, which in a few left the potential's cell as it was.", "In our tests the cohesive energies of 22 transition metals missed by 0.4 eV per atom on average, and a compound carries its elements' errors in proportion.", "The states at the Fermi level are averaged over about 0.1 eV.", "The formation energy is relative to hcp Hf, bcc Nb and ferromagnetic fcc Co (lower in r²SCAN than its usual form).", "Our list of phases has no other structure of this formula, so none was compared.", "r²SCAN puts the magnetic metals Cr, Fe and Co too low in energy beside many of their compounds, so one that has been made can seem unstable, most of all where that element is among its competing phases. In our tests, the formation energies of CoSb, Co₂P, Zr₂Co, HfCo₂, FeGe, FeSi and Cr₃Si lay about 0.1 to 0.2 eV per atom above measured ones, but those of Pt's alloys with Cr or Fe (CrPt₃, FePt, FePt₃ and Fe₃Pt) lay about as far below.", "r²SCAN can give a metal moments that are too large, or that the real one lacks, and can choose the wrong order."], "structure": {"cell": {"a": 3.151, "c": 7.251}, "sites": [["Hf", "2g", 0, 0, 0.2793], ["Nb", "1c", 0.5, 0.5, 0], ["Co", "1d", 0.5, 0.5, 0.5]], "relaxed_in": "r²SCAN", "before_relaxation": {"source": "a calculated one from the Alexandria database", "space_group": "P4/mmm", "cell": {"a": 3.196, "c": 6.996}, "sites": [["Hf", "2g", 0, 0, 0.2781], ["Nb", "1c", 0.5, 0.5, 0], ["Co", "1d", 0.5, 0.5, 0.5]]}}, "values": {"formation_energy_eV_per_atom": -0.134, "energy_above_hull_meV_per_atom": 72, "cohesive_energy_eV_per_atom": 6.1, "band_gap_eV": 0.0, "states_at_fermi_level_per_eV_per_atom": 0.78, "unenhanced_sommerfeld_coefficient_mJ_per_K2_per_mol_of_atoms": 1.84, "density_g_per_cm3": 11.73, "volume_Å3_per_atom": 18.0, "magnetic_order": "ferromagnetic", "kind_of_order_is_decided_in_this_method": true, "net_moment_μB_per_formula_unit": 0.84, "formation_energy_with_spin_orbit_eV_per_atom": -0.141, "band_gap_with_spin_orbit_eV": 0.0, "states_at_fermi_level_with_spin_orbit_per_eV_per_atom": 0.78, "dimensions_of_bonding": 3, "is_polar": false, "nearest_neighbours_Å": {"Hf–Co": 2.74, "Hf–Nb": 3.01}, "neighbours": {"Hf": "4 Co at 2.74 Å, 4 Nb at 3.01 Å and 5 Hf (4 at 3.15 and 1 at 3.20 Å)", "Nb": "8 Hf at 3.01 Å and 4 Nb at 3.15 Å [cuboctahedron]", "Co": "8 Hf at 2.74 Å and 4 Co at 3.15 Å"}, "shortest_distances_of_other_pairs_Å": {"Nb–Co": 3.63}, "lowest_mixture_of_other_formulas": [{"formula": "HfCo", "space_group": "Pm-3m", "share_of_atoms": 0.5, "formation_energy_eV_per_atom": -0.412, "structure_is_from": "the Materials Project"}, {"formula": "Hf", "share_of_atoms": 0.25}, {"formula": "Nb", "share_of_atoms": 0.25}], "energy_above_that_mixture_meV_per_atom": 72}, "run_times": {"relaxation_and_ground_state": ["The learned potential PET-OMat, first guess at the structure, which DFT may not use (4 atoms): 10 s on 4 vCPUs (AMD EPYC).", "r²SCAN single point, 11 runs: from 5 s (4 atoms, 432 k-points, light settings) to 48 s (16 atoms, 128 k-points, spin-polarised, light settings) on 4 vCPUs (AMD EPYC), summing to 2.6 min.", "r²SCAN single point, 3 runs (spin-polarised): from 16 s (16 atoms, 108 k-points, light settings) to 62 s (16 atoms, 900 k-points) on 16 vCPUs, summing to 2.0 min.", "r²SCAN relaxation (4 atoms, 512 k-points, spin-polarised, 6 steps): 20 s on 4 vCPUs (AMD EPYC).", "r²SCAN relaxation, 4 runs (spin-polarised): from 18 s (8 atoms, 288 k-points, 5 steps) to 2.3 min (16 atoms, 900 k-points, 6 steps) on 16 vCPUs, summing to 3.5 min.", "r²SCAN single point with band energies (4 atoms, 3,600 k-points, bands at 270 k-points, spin-polarised): 20 s on 16 vCPUs (AMD EPYC).", "r²SCAN single point with density of states (4 atoms, 2,000 k-points, spin-polarised): 29 s on 4 vCPUs (AMD EPYC).", "r²SCAN+SOC single point with density of states (4 atoms, 2,000 k-points): 33 s on 16 vCPUs (AMD EPYC).", "Together these used 1.9 vCPU-hours."]}}